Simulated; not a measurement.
{"series": "GaN with n Y on cation sites, in a cell of 48 formula units, as a film at 0% strain", "what_changes": "the number n", "about": "These values are gathered from the members' own records, and the series may have further members that aren't given here. A pair of members is compared in the methods that have both. The methods disagree on it if two put it in opposite orders, each by more than any stated margin, and it's otherwise too close to tell if one is within that margin. Signs are counted likewise. A percentage is null where the mean size is within the margin. Agreement between methods doesn't show that they're right.", "quantities": [{"quantity": "the wurtzite phase's gap, in eV", "methods_and_checks": ["DFT, from structures that the learned potential PET-MAD proposed. Each semilocal functional has its own relaxations, and any other method is a single point on those of r²SCAN+rVV10. A film is a bulk cell, strained from its own composition's stress-free wurtzite phase. The gap counts a defect's level. The nearest checks against measurements follow. The HSE06 gap, against AlScN, AlBN, AlYN and ZnMgO films: 12% off on 13 values (mark 10%); the changes are 39% off; 7 of 8 go the right way. This missed our marks."], "members": [{"member": "n = 0 (Ga48N48)", "r²SCAN+rVV10": 2.37, "r²SCAN": 2.36, "PBEsol": 1.89, "LDA": 2.13, "HSE06": 3.26, "G₀W₀@r²SCAN": 3.6}, {"member": "n = 4 (Ga44Y4N48)", "r²SCAN+rVV10": 2.35, "r²SCAN": 2.34, "PBEsol": 1.9, "LDA": 2.13, "HSE06": 3.21}, {"member": "n = 8 (Ga40Y8N48)", "r²SCAN+rVV10": 2.33, "r²SCAN": 2.33, "PBEsol": 1.89, "LDA": 2.07, "HSE06": 3.16}, {"member": "n = 16 (Ga32Y16N48)", "r²SCAN+rVV10": 2.26, "r²SCAN": 2.27, "PBEsol": 1.85, "LDA": 2.0, "HSE06": 3.06}], "agreement": {"margin": 0.03, "all methods": {"on_each_member's_sign": {"agree": 4, "disagree": 0}, "on_each_pair's_order": {"agree": 3, "disagree": 0, "too_close_to_tell": 3}}, "r²SCAN against r²SCAN+rVV10": {"on_each_member's_sign": {"agree": 4, "disagree": 0}, "on_each_pair's_order": {"agree": 3, "disagree": 0, "too_close_to_tell": 3}, "mean_difference": -0.0025, "mean_absolute_difference_as_percent_of_the_mean_size": 0.3, "mean_absolute_difference_in_changes_between_members_as_percent_of_their_mean_size": 20.0}, "PBEsol against r²SCAN+rVV10": {"on_each_member's_sign": {"agree": 4, "disagree": 0}, "on_each_pair's_order": {"agree": 3, "disagree": 0, "too_close_to_tell": 3}, "mean_difference": -0.445, "mean_absolute_difference_as_percent_of_the_mean_size": 19.1, "mean_absolute_difference_in_changes_between_members_as_percent_of_their_mean_size": 62.9}, "LDA against r²SCAN+rVV10": {"on_each_member's_sign": {"agree": 4, "disagree": 0}, "on_each_pair's_order": {"agree": 4, "disagree": 0, "too_close_to_tell": 2}, "mean_difference": -0.245, "mean_absolute_difference_as_percent_of_the_mean_size": 10.5, "mean_absolute_difference_in_changes_between_members_as_percent_of_their_mean_size": 40.0}, "HSE06 against r²SCAN+rVV10": {"on_each_member's_sign": {"agree": 4, "disagree": 0}, "on_each_pair's_order": {"agree": 4, "disagree": 0, "too_close_to_tell": 2}, "mean_difference": 0.845, "mean_absolute_difference_as_percent_of_the_mean_size": 36.3, "mean_absolute_difference_in_changes_between_members_as_percent_of_their_mean_size": 85.7}}}, {"quantity": "the barrier to uniform reversal by the layered hexagonal structure, in meV per formula unit", "methods_and_checks": ["DFT, from structures that the learned potential PET-MAD proposed. Each semilocal functional has its own relaxations, and any other method is a single point on those of r²SCAN+rVV10. A film is a bulk cell, strained from its own composition's stress-free wurtzite phase. A barrier is its top over the starting state, so it leaves out the larger climb from any lower structure on the way. Barriers have no measured values. The nearest checks against measurements follow, for r²SCAN+rVV10. The steepest slope of a uniform reversal's energy against its polarisation, in stress-free cells, against alloy films' coercive fields: 4.0 times as large on 9 values (mark 50%). This missed our marks. In clamped AlScN it's 6 times. Films switch by nuclei and moving walls. That slope's relative changes, against those of coercive fields: the changes are 39% off; 12 of 14 go the right way. This met our marks."], "members": [{"member": "n = 0 (Ga48N48)", "r²SCAN+rVV10": 586.3, "r²SCAN": 577.3, "PBEsol": 559.0, "LDA": 587.4, "HSE06": 584.1, "RPA@r²SCAN": 597.7}, {"member": "n = 4 (Ga44Y4N48)", "r²SCAN+rVV10": 507.9, "r²SCAN": 499.2, "PBEsol": 481.0, "LDA": 505.9, "HSE06": 505.6}, {"member": "n = 8 (Ga40Y8N48)", "r²SCAN+rVV10": 446.7, "r²SCAN": 439.5, "PBEsol": 420.2, "LDA": 442.2, "HSE06": 445.2}, {"member": "n = 16 (Ga32Y16N48)", "r²SCAN+rVV10": 327.4, "r²SCAN": 322.8, "PBEsol": 306.0, "LDA": 321.8, "HSE06": 326.0}], "agreement": {"margin": 2.0, "all methods": {"on_each_member's_sign": {"agree": 4, "disagree": 0}, "on_each_pair's_order": {"agree": 6, "disagree": 0}}, "r²SCAN against r²SCAN+rVV10": {"on_each_member's_sign": {"agree": 4, "disagree": 0}, "on_each_pair's_order": {"agree": 6, "disagree": 0}, "mean_difference": -7.37, "mean_absolute_difference_as_percent_of_the_mean_size": 1.6, "mean_absolute_difference_in_changes_between_members_as_percent_of_their_mean_size": 1.8}, "PBEsol against r²SCAN+rVV10": {"on_each_member's_sign": {"agree": 4, "disagree": 0}, "on_each_pair's_order": {"agree": 6, "disagree": 0}, "mean_difference": -25.5, "mean_absolute_difference_as_percent_of_the_mean_size": 5.5, "mean_absolute_difference_in_changes_between_members_as_percent_of_their_mean_size": 2.2}, "LDA against r²SCAN+rVV10": {"on_each_member's_sign": {"agree": 4, "disagree": 0}, "on_each_pair's_order": {"agree": 6, "disagree": 0}, "mean_difference": -2.75, "mean_absolute_difference_as_percent_of_the_mean_size": 0.7, "mean_absolute_difference_in_changes_between_members_as_percent_of_their_mean_size": 2.7}, "HSE06 against r²SCAN+rVV10": {"on_each_member's_sign": {"agree": 4, "disagree": 0}, "on_each_pair's_order": {"agree": 6, "disagree": 0}, "mean_difference": -1.85, "mean_absolute_difference_as_percent_of_the_mean_size": 0.4, "mean_absolute_difference_in_changes_between_members_as_percent_of_their_mean_size": 0.4}}}, {"quantity": "the barrier on the lowest free path found, in meV per formula unit", "methods_and_checks": ["DFT, from structures that the learned potential PET-MAD proposed. Each semilocal functional has its own relaxations, and any other method is a single point on those of r²SCAN+rVV10. A film is a bulk cell, strained from its own composition's stress-free wurtzite phase. A barrier is its top over the starting state, so it leaves out the larger climb from any lower structure on the way. On a free path the rows of atoms needn't reverse in step, so its barrier depends on the cell's size. The main method is r²SCAN+rVV10. The other methods have only the saddle that is highest in the main one. Barriers have no measured values. The nearest checks against measurements follow, for r²SCAN+rVV10. The steepest slope of a uniform reversal's energy against its polarisation, in stress-free cells, against alloy films' coercive fields: 4.0 times as large on 9 values (mark 50%). This missed our marks. In clamped AlScN it's 6 times. Films switch by nuclei and moving walls. That slope's relative changes, against those of coercive fields: the changes are 39% off; 12 of 14 go the right way. This met our marks."], "members": [{"member": "n = 0 (Ga48N48)", "r²SCAN+rVV10": 128.0, "r²SCAN": 121.4, "PBEsol": 120.1, "LDA": 128.4, "HSE06": 119.5}, {"member": "n = 4 (Ga44Y4N48)", "r²SCAN+rVV10": 101.9, "r²SCAN": 95.6, "PBEsol": 95.8, "LDA": 102.9, "HSE06": 93.1}, {"member": "n = 8 (Ga40Y8N48)", "r²SCAN+rVV10": 95.3, "r²SCAN": 89.6, "PBEsol": 89.8, "LDA": 96.3, "HSE06": 87.5}, {"member": "n = 16 (Ga32Y16N48)", "r²SCAN+rVV10": 50.5, "r²SCAN": 45.6, "PBEsol": 48.3, "LDA": 52.2, "HSE06": 42.9}], "agreement": {"margin": 2.0, "all methods": {"on_each_member's_sign": {"agree": 4, "disagree": 0}, "on_each_pair's_order": {"agree": 6, "disagree": 0}}, "r²SCAN against r²SCAN+rVV10": {"on_each_member's_sign": {"agree": 4, "disagree": 0}, "on_each_pair's_order": {"agree": 6, "disagree": 0}, "mean_difference": -5.88, "mean_absolute_difference_as_percent_of_the_mean_size": 6.3, "mean_absolute_difference_in_changes_between_members_as_percent_of_their_mean_size": 2.4}, "PBEsol against r²SCAN+rVV10": {"on_each_member's_sign": {"agree": 4, "disagree": 0}, "on_each_pair's_order": {"agree": 6, "disagree": 0}, "mean_difference": -5.43, "mean_absolute_difference_as_percent_of_the_mean_size": 5.8, "mean_absolute_difference_in_changes_between_members_as_percent_of_their_mean_size": 7.4}, "LDA against r²SCAN+rVV10": {"on_each_member's_sign": {"agree": 4, "disagree": 0}, "on_each_pair's_order": {"agree": 6, "disagree": 0}, "mean_difference": 1.03, "mean_absolute_difference_as_percent_of_the_mean_size": 1.1, "mean_absolute_difference_in_changes_between_members_as_percent_of_their_mean_size": 1.6}, "HSE06 against r²SCAN+rVV10": {"on_each_member's_sign": {"agree": 4, "disagree": 0}, "on_each_pair's_order": {"agree": 6, "disagree": 0}, "mean_difference": -8.18, "mean_absolute_difference_as_percent_of_the_mean_size": 8.7, "mean_absolute_difference_in_changes_between_members_as_percent_of_their_mean_size": 1.8}}}, {"quantity": "the polarisation that reverses by the layered hexagonal structure, in μC/cm²", "methods_and_checks": ["DFT, from structures that the learned potential PET-MAD proposed. Each semilocal functional has its own relaxations, and any other method is a single point on those of r²SCAN+rVV10. A film is a bulk cell, strained from its own composition's stress-free wurtzite phase. The nearest checks against measurements follow, for r²SCAN+rVV10. The polarisation, against the remanent one of AlScN, AlBN, AlYN, AlGdN, GaScN and ZnMgO films: 7% off on 15 values (mark 10%); the changes are 37% off; 6 of 6 go the right way. This met our marks."], "members": [{"member": "n = 0 (Ga48N48)", "r²SCAN+rVV10": 134.2, "r²SCAN": 133.6, "PBEsol": 133.6, "LDA": 136.6}, {"member": "n = 4 (Ga44Y4N48)", "r²SCAN+rVV10": 127.2, "r²SCAN": 126.6, "PBEsol": 127.0, "LDA": 129.5}, {"member": "n = 8 (Ga40Y8N48)", "r²SCAN+rVV10": 120.7, "r²SCAN": 120.1, "PBEsol": 120.5, "LDA": 122.8}, {"member": "n = 16 (Ga32Y16N48)", "r²SCAN+rVV10": 106.1, "r²SCAN": 106.0, "PBEsol": 106.1, "LDA": 107.8}], "agreement": {"margin": 0.3, "all methods": {"on_each_member's_sign": {"agree": 4, "disagree": 0}, "on_each_pair's_order": {"agree": 6, "disagree": 0}}, "r²SCAN against r²SCAN+rVV10": {"on_each_member's_sign": {"agree": 4, "disagree": 0}, "on_each_pair's_order": {"agree": 6, "disagree": 0}, "mean_difference": -0.475, "mean_absolute_difference_as_percent_of_the_mean_size": 0.4, "mean_absolute_difference_in_changes_between_members_as_percent_of_their_mean_size": 1.7}, "PBEsol against r²SCAN+rVV10": {"on_each_member's_sign": {"agree": 4, "disagree": 0}, "on_each_pair's_order": {"agree": 6, "disagree": 0}, "mean_difference": -0.25, "mean_absolute_difference_as_percent_of_the_mean_size": 0.2, "mean_absolute_difference_in_changes_between_members_as_percent_of_their_mean_size": 2.0}, "LDA against r²SCAN+rVV10": {"on_each_member's_sign": {"agree": 4, "disagree": 0}, "on_each_pair's_order": {"agree": 6, "disagree": 0}, "mean_difference": 2.12, "mean_absolute_difference_as_percent_of_the_mean_size": 1.7, "mean_absolute_difference_in_changes_between_members_as_percent_of_their_mean_size": 2.5}}}]}